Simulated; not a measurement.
{"formula": "C4H8BF4N5", "space_group": "P-1", "property": "refractive index and optical absorption", "method": {"name": "r²SCAN+rVV10 by independent particles, moved to HSE06's gap, without excitons, local fields, phonons or spin–orbit coupling", "program": "dft", "known_error": "In our tests on three crystals of molecules or rare-gas atoms the refractive index was 6 to 9% too high, partly because their relaxed cells are denser than the measured ones."}, "notes": ["Local fields, which are strong in a molecule or a molecular ion, would lower the index most along its bonds, and can halve the birefringence.", "The onsets rest on HSE06's gap, which is too narrow in such crystals, and leave out excitons, which lower a real edge and so take back much of that error, or reverse it. In our two tests, that gap lay 0.3 and 0.4 eV above the measured edge of absorption.", "Coordinates of k are in the reciprocal axes of the conventional cell.", "The remaining notes are on the crystal's structure and ground state.", "In a crystal of molecules, the gap in r²SCAN+rVV10 was typically 35 to 45% narrower than by G₀W₀ in our tests."], "structure": {"cell": {"a": 6.703, "b": 8.257, "c": 8.269, "alpha": 62.7, "beta": 84.5, "gamma": 81.68}, "sites": [["C", "2i", 0.0175, 0.282, 0.4325], ["C", "2i", 0.1316, 0.8325, 0.7356], ["C", "2i", 0.1213, 0.8619, 0.8998], ["C", "2i", 0.2677, 0.8566, 0.4638], ["H", "2i", -0.0349, 0.8912, 0.9375], ["H", "2i", 0.12, 0.3081, 0.1768], ["H", "2i", 0.1723, 0.3759, 0.5618], ["H", "2i", 0.1863, 0.7374, 1.0137], ["H", "2i", 0.2068, 0.9737, 0.8755], ["H", "2i", 0.2765, 0.4089, 0.349], ["H", "2i", 0.4198, 0.8923, 0.2278], ["H", "2i", 0.5213, 0.9814, 0.3552], ["B", "2i", 0.3536, 0.3681, 0.8705], ["N", "2i", 0.0138, 0.2572, 0.2798], ["N", "2i", 0.124, 0.7749, 0.4371], ["N", "2i", 0.1676, 0.3607, 0.4473], ["N", "2i", 0.2735, 0.8918, 0.6103], ["N", "2i", 0.4135, 0.9146, 0.3389], ["F", "2i", 0.1802, 0.366, 0.7884], ["F", "2i", 0.2919, 0.4253, 1.0064], ["F", "2i", 0.4552, 0.1911, 0.9506], ["F", "2i", 0.5235, 0.5099, 0.2606]], "relaxed_in": "r²SCAN+rVV10", "starting_structure": "a measured one from the Crystallography Open Database"}, "values": {"refractive_index_at_long_wavelengths": 1.6, "electronic_permittivity": 2.56, "refractive_index_at_589_nm": 1.63, "refractive_index_at_589_nm_by_polarisation": {"at 48° from b": 1.42, "at 15° from c": 1.64, "at 32° from a": 1.79}, "birefringence_at_long_wavelengths": 0.334, "birefringence_at_589_nm": 0.368, "abbe_number": 34, "onset_of_direct_absorption_at_1_per_μm_eV": 5.24, "onset_above_band_gap_eV": 0.05, "onset_of_direct_absorption_at_10_per_μm_eV": 5.29, "direct_absorption_at_589_nm_per_μm": 0, "efficiency_of_an_ideal_solar_cell_0.5_μm_thick_by_direct_absorption_percent": 0.0}, "ground_state": {"method": "r²SCAN+rVV10", "program": "dft", "energy_above_hull_meV_per_atom": 63, "magnetic_order": "none"}, "notes_on_the_results": {"notes": ["Every transition is moved up by 0.98 eV, which makes the least direct gap 5.24 eV, as in HSE06. The band gap in HSE06 is 5.19 eV, and without phonons nothing is absorbed between the two.", "The transition across r²SCAN+rVV10's least direct gap, at a point near k = (−0.05, 0.07, 0.04), is weak: its Kane energy 2|p|²/m is 0.09 eV, as a mean over polarisations. The first transition at that point whose mean Kane energy is 1 eV or more lies 0.43 eV higher. But absorption is strong just above that gap, so the transition across the least direct gap doesn't describe the edge.", "Some polarisation reaches 1 per μm at 5.24 eV, and at 5.57 eV all of them do, a spread of 0.33 eV. The first polarisation lies at 18° from a and the last at 22° from c, 86° apart.", "Up to 12 eV, the mean ε₂, smoothed by 0.1 eV, has peaks of 3.8 at 6.3 eV and 2.2 at 7.9 eV.", "The remaining notes are on the crystal's structure and ground state.", "Its volume ends 9% smaller than in the measured structure from which it began. The calculation leaves out thermal and zero-point expansion."]}, "run_times": {"this_property": ["HSE06 single point with band energies (44 atoms, 18 k-points, bands at 8 k-points): 21 s on 16 vCPUs (AMD EPYC).", "r²SCAN+rVV10 single point with independent-particle optics (44 atoms, 60 k-points, 182 bands, k·p interpolation between the k-points): 44 s on 16 vCPUs (Intel Xeon).", "r²SCAN+rVV10 single point with independent-particle optics (44 atoms, 60 k-points, 1 k-point for the optics, 65 empty bands): 38 s on 16 vCPUs (Intel Xeon).", "Together these used 27 vCPU-minutes."]}}